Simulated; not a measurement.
{"film": "amorphous In–Ga oxide (In:Ga = 2:1)", "defect": "an oxygen vacancy", "method": "Plane-wave PAW DFT in VASP 6.6.1, with the potentials In_d, Ga_d_GW, Zn, O and H, at 450 eV, in a periodic amorphous cell of about 72 metal atoms, made self-consistent at the one k-point (¼, ¼, ¼). Each run begins with a rough one in PBEsol, which in a charged cell gives a BRMIX warning, as it starts from neutral atoms. Every run is a single point at a structure that r²SCAN relaxed in our DFT code, in a cell that a learned potential had quenched. A defect's structure is a minimum from a search about one site. It needn't be the lowest there, nor its charge the stable one. The cell has one defect for about 100 O, and a uniform background cancels any charge. Its O are matched to the perfect film's by the least movement, which also names any vacant site, and a distance from the defect is from the nearest of that site and its H. r²SCAN and LAK are meta-GGAs, and HSE06 is a screened hybrid. A shift is a core electron's binding energy, as XPS sees it, less its element's mean in the perfect cell. An initial-state shift has no hole, and is that of the depth of r²SCAN's 1s level, for the metals too. A shift with the hole comes from the cost in total energy of taking an electron from one atom's O 1s, In 3d, Ga 2p or Zn 2p shell and out of the cell, while the valence electrons relax, without spin, and the atoms and the other core electrons are held. That cost less the 1s level's depth is set against its mean over eight O, or two atoms of that metal, drawn at random from the perfect cell, and the difference is added to the initial-state shift. A defect's cell is aligned with the perfect one on the levels of the half of the atoms that lie furthest from the defect. The atoms described are any hydroxyl's O, the nearest metal to any H on metal and, where electrons are trapped, the nearby metal or pair of metals whose spheres gain most s electrons in r²SCAN. Beside an H, those must also match the metals that hold the electrons in our DFT code. If that leaves no O or no metal, the most changed one is added, which is that within 4 Å whose 1s level the defect moves most, up or down. In, Ga and Zn count as bonded to O within 2.65, 2.35 and 2.5 Å, and to H within 2.45, 2.2 and 2.25, and H to O within 1.3.", "film's_making": "The film is modelled by 8 cubic, periodic and stoichiometric cells of 180 atoms, with no surface and no hydrogen of their own. A learned potential cooled each from a melt, at 10 K/ps from 1,900 to 700 K, at no pressure. r²SCAN relaxed the cells to zero pressure, though a cube keeps a shear stress of about 1 GPa, and aged them: it put a vacancy (neutral, and +2) or a proton at each O, or a hydride beside each metal atom, relaxed, undid that and relaxed again, and kept any form that was over 0.04 eV lower with no O–O or metal–metal bond. A wider search can still find lower ones. A sputtered or ALD film isn't made so, and its structure may differ.", "known_errors": "An initial-state shift can have the wrong sign beside a defect: in our first 450 or so defects, r²SCAN's hole added 0.4 to 1.0 eV at a hydroxyl, and took 0.3 to 1.0 eV from a metal with trapped electrons, 0.2 ± 0.1 from a hydride's metal and 0.1 ± 0.2 from an O beside a vacancy. Beside a charged defect that was alone, with no free carriers, the shifts would be roughly 0.2 eV higher for each positive charge and lower for each negative one, which can be 100% of them, and that isn't added. The few drawn atoms leave the zero of the shifts with a hole unsure by about 0.04 eV, or 8% of a shift of 0.5 eV. In five defects' cells, a cutoff of 600 eV or four k-points moved r²SCAN's shifts by at most 0.01 eV, or 2% of their mean size. Between gases, such shifts were within about 5% of those of PySCF with all electrons, though each metal had only two or three gases. No larger cell was tried, and no second code has repeated a film.", "lab_check": "Against hydroxyls' measured O 1s shifts in eight crystalline hydroxides and oxyhydroxides, r²SCAN's were 14% (0.16 eV) off on average, mostly too small, which passes our bar of 25%. LAK's and HSE06's were 12% off. In amorphous InGaZnO₄, ZnGa₂O₄ and ZnAl₂O₄, seven separations of O 1s from a metal's line, less the same in that metal's own oxide, were 92% (0.23 eV) off in r²SCAN, which misses that bar, though the sources themselves scatter by 0.1 to 0.3 eV. The shifts of metal–metal bonds in GaSe and InSe had the right sign and were 33% too small, but are too few for a test. No shift at a vacancy or a hydride was checked.", "series": "XPS shifts: oxygen vacancies in amorphous In–Ga oxide (In:Ga = 2:1)", "cell": {"name": "cell 2, site 104", "atoms_with_no_defect": "In48 Ga24 O108", "side_Å": 13.15, "film's_density_g/cm³": 6.44}, "charge": "0", "metals_about_the_vacant_site_in_the_perfect_film": "InGa2", "atoms_within_4_Å_of_the_defect_or_described_below,_by_their_numbers_in_this_cell,_xyz_in_Å": "the vacant site: 0.00 0.00 0.00; Ga 49: 1.48 1.14 -0.76; In 37: 1.45 -1.46 0.55; Ga 54: -1.16 1.23 1.55; In 13: -0.98 -1.89 -1.21; O 88: -0.17 2.43 0.50; O 147: 0.29 1.57 -2.19; O 157: -0.47 -2.55 0.81; O 141: 0.56 0.78 2.58; O 118: 1.13 -2.17 -1.47; O 94: -1.93 -0.27 2.37; O 110: -2.76 -1.31 -0.43; O 93: -2.69 1.75 0.37; In 9: -1.40 2.65 -1.25; O 86: -0.68 -1.06 -3.18; O 158: 2.78 0.33 -1.96; O 155: 2.66 2.33 0.02; In 19: 2.32 1.92 1.97; In 25: 1.21 -0.16 -3.40; In 39: 0.21 -0.98 3.58; O 115: -2.61 1.08 -2.44; O 75: 1.85 -2.11 2.66; In 47: -3.89 0.38 -0.84", "atoms": [{"line": "O 1s of atom 88", "is": "the most changed O within 4 Å", "neighbours_(and_how_many_O_each_metal_has)": "Ga at 1.88 Å (5 O), Ga at 2.04 Å (5 O), In at 2.15 Å (6 O)", "from_the_defect_Å": 2.49, "in_the_perfect_film": "Ga at 1.95 Å (6 O), Ga at 1.96 Å (5 O), In at 2.14 Å (6 O), Ga at 2.27 Å (5 O)", "moved_from_there_Å": 0.12, "initial-state_shift_in_r²SCAN_eV": 0.32, "of_which_the_change_from_the_perfect_film_eV": 0.45, "shift_with_the_hole_eV": {"r²SCAN": 0.18, "LAK": 0.15, "HSE06": 0.18}}, {"line": "Ga 2p of atom 49", "is": "a metal with a share of the trapped electrons", "neighbours": "O at 1.84, 1.91 and 1.95 Å; nearest metal In at 2.92 Å", "from_the_defect_Å": 2.02, "in_the_perfect_film": "O at 1.86, 1.89, 1.90, 1.92 and 2.27 Å; nearest metal In at 2.99 Å", "moved_from_there_Å": 0.31, "s_electrons_gained_in_r²SCAN": 0.08, "initial-state_shift_in_r²SCAN_eV": 0.34, "of_which_the_change_from_the_perfect_film_eV": 0.29, "shift_with_the_hole_eV": {"r²SCAN": -0.28, "LAK": -0.31, "HSE06": -0.29}}, {"line": "In 3d of atom 37", "is": "a metal with a share of the trapped electrons", "neighbours": "O at 2.16, 2.16, 2.22 and 2.24 Å; nearest metal Ga at 2.92 Å", "from_the_defect_Å": 2.13, "in_the_perfect_film": "O at 2.05, 2.09, 2.10, 2.12 and 2.13 Å; nearest metal Ga at 3.11 Å", "moved_from_there_Å": 1.27, "s_electrons_gained_in_r²SCAN": 0.07, "initial-state_shift_in_r²SCAN_eV": 0.36, "of_which_the_change_from_the_perfect_film_eV": 0.64, "shift_with_the_hole_eV": {"r²SCAN": -0.24, "LAK": -0.23, "HSE06": -0.29}}], "other_atoms_within_4_Å": {"columns": "the atom (and its neighbours), its distance from the defect in Å, its initial-state shift in r²SCAN, and the change in that from the perfect film, in eV", "rows": ["Ga 54 (5 O, was 6 O) 2.30 0.36 0.48", "In 13 (5 O, was 6 O) 2.45 -0.07 0.32", "O 147 (In2Ga2) 2.71 0.26 0.09", "O 157 (In2Ga, was In3Ga) 2.71 -0.09 -0.29", "O 141 (In3Ga) 2.76 0.22 0.16", "O 118 (In3) 2.85 -0.25 0.16", "O 94 (In3Ga) 3.07 0.56 0.26", "O 110 (In3) 3.09 -0.05 0.10", "O 93 (In3Ga) 3.23 0.24 0.17", "In 9 (6 O) 3.25 0.58 0.01", "O 86 (In3Ga) 3.42 0.20 0.08", "O 158 (InGa2) 3.42 0.34 0.34", "O 155 (In2Ga) 3.54 -0.11 -0.18", "In 19 (5 O) 3.60 -0.13 0.02", "In 25 (5 O, was 6 O) 3.62 0.02 0.15", "In 39 (6 O) 3.72 0.42 0.04", "O 115 (In3Ga) 3.74 0.46 -0.03", "O 75 (In4, was In3) 3.86 0.61 0.30", "In 47 (6 O) 3.99 -0.44 0.00"]}, "initial-state_shifts_in_r²SCAN_of_the_cell's_107_O": {"mean_change_from_the_perfect_film_of_the_13_within_4_Å_eV": 0.12, "greatest_eV": {"here": 0.91, "at_the_same_sites_in_the_perfect_film": 0.73}, "number_over_+0.8_eV": {"here": 2, "at_the_same_sites_in_the_perfect_film": 0}}, "mean_seconds_for_one_hole_on_16_vCPUs,_with_the_last_two_starting_from_r²SCAN's_orbitals": {"the start in PBEsol": 360, "r²SCAN": 520, "LAK": 693, "HSE06": 2966}, "run_times": ["r²SCAN ground state, with core levels and field gradients, in VASP, 2 runs (179 to 180 atoms): 943 to 1,373 s each on 16 vCPUs (AMD EPYC, Intel Xeon).", "single points with a core hole in r²SCAN, then LAK, then HSE06, in VASP, 3 runs (179 atoms): 3,087 to 5,285 s each on 16 vCPUs (AMD EPYC, Intel Xeon).", "LAK ground state, with core levels and field gradients, in VASP (179 atoms): 525 s on 16 vCPUs (AMD EPYC).", "HSE06 ground state, with core levels and field gradients, in VASP (179 atoms): 3,827 s on 16 vCPUs (AMD EPYC)."]}